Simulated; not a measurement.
{"formula": "InP", "space_group": "P6_3mc", "property": "electronic permittivity and Born charges", "method": {"name": "HSE06 perturbation theory, with the ions held, on the structure from r²SCAN+rVV10", "program": "dft", "known_error": "In our tests of HSE06 on 19 crystals without moments, the electronic permittivity was typically 2% from the measured one, and at worst 35% too low."}, "notes": ["The indices and the reflectance, at normal incidence, hold well below the gap and above the vibrations, and the polarisability is by Clausius and Mossotti's relation. A single permittivity is a mean over directions, and the single index and the reflectance follow from the mean electronic permittivity. The principal indices are listed lowest first, and the birefringence is their spread.", "Tensors have x along a and y in the plane of a and b, and a Born tensor is that of the atom at its site's listed position, with a row for each direction of the field.", "The structure's stability wasn't tested in HSE06.", "The remaining notes are on the crystal's structure and ground state.", "The gap in r²SCAN+rVV10 is typically 20 to 30% too narrow, by our tests."], "caution": "Some of these results are doubtful; see the notes after them.", "values": {"electronic_permittivity": 8.8, "refractive_index": 2.97, "principal_refractive_indices": [2.952, 2.952, 2.996], "birefringence": 0.044, "reflectance_below_the_gap": 0.246, "electronic_polarisability_Å3_per_formula_unit": 8.79, "electronic_permittivity_tensor": [[8.71, 0, 0], [0, 8.71, 0], [0, 0, 8.97]], "born_charges_e": [{"site": "In", "mean": 2.51, "tensor": [[2.45, 0, 0], [0, 2.45, 0], [0, 0, 2.63]]}, {"site": "P", "mean": -2.51, "tensor": [[-2.45, 0, 0], [0, -2.45, 0], [0, 0, -2.63]]}]}, "measured": ["Measured on InP (cubic, F-43m): electronic permittivity 9.61.", "Measured on InP (F-43m): electronic permittivity 9.6 (300 K).", "Measured on InP (F-43m): refractive index 3.17 (at 1500 nm).", "Measured on InP (F-43m): refractive index 3.29 (at 1000 nm).", "Measured on InP (F-43m): refractive index 3.22 (at 1239 nm)."], "structure": {"cell": {"a": 4.154, "c": 6.821}, "sites": [["In", "2b", "1/3", "2/3", 0], ["P", "2b", "1/3", "2/3", 0.3744]], "relaxed_in": "r²SCAN+rVV10", "starting_structure": "a calculated one from the Open Quantum Materials Database"}, "ground_state": {"method": "r²SCAN+rVV10", "program": "dft", "energy_above_hull_meV_per_atom": 0, "magnetic_order": "none"}, "notes_on_the_results": {"notes": ["Where the gap without exact exchange is narrow or closed, as it is here, HSE06's electronic permittivity can be far off."]}, "run_times": {"this_property": ["HSE06 single point (4 atoms, 108 k-points): 8 s on 16 vCPUs (AMD EPYC).", "HSE06 DFPT permittivity and Born charges with their ground state (4 atoms, 108 k-points, 2,688-point k-mesh for the field's response in a reduced basis, 18-point k-mesh for the exact exchange in that response): 3.8 min on 32 vCPUs (AMD EPYC).", "Together these used 2.0 vCPU-hours."]}}